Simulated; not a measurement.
{"formula": "C12H12O3S", "space_group": "P-1", "property": "Bader charges", "method": {"name": "r²SCAN+rVV10, with Bader's analysis of the density", "program": "our DFT code", "known_error": "In our tests on over 100 crystals, our DFT code's and VASP's mean charges of an element differed by 0.01 e in the median, and by about 0.3 e at most, in perchlorates, where our DFT code's match a calculation with all the electrons."}, "notes": ["Sites are numbered by element in the order of the structure's list, and are given only where an element's atoms differ by 0.05 e or more.", "A Bader charge is not an oxidation state: in a salt it's usually smaller, and in an alloy it also counts how the atoms share the space.", "Our own script averages the atoms' charges, and gives any maximum of the density on a bond between two like atoms of a non-metal or metalloid to those atoms.", "The remaining notes are on the crystal's structure and ground state.", "In a crystal of molecules, the gap in r²SCAN+rVV10 was typically 35 to 45% narrower than by G₀W₀ in our tests."], "structure": {"cell": {"a": 6.915, "b": 8.131, "c": 9.734, "alpha": 80.63, "beta": 85.13, "gamma": 85.72}, "sites": [["C", "2i", 0.1234, 0.2905, 0.4299], ["C", "2i", 0.1655, 0.2475, 0.1802], ["C", "2i", 0.1672, 0.1782, 0.321], ["C", "2i", 0.2052, 0.1423, 0.0803], ["C", "2i", 0.206, 0.0061, 0.3608], ["C", "2i", 0.2179, 0.163, 0.9301], ["C", "2i", 0.2447, 0.9712, 0.1244], ["C", "2i", 0.2439, 0.8987, 0.2626], ["C", "2i", 0.2654, 0.0082, 0.895], ["C", "2i", 0.2937, 0.3818, 0.4566], ["C", "2i", 0.3029, 0.9485, 0.7601], ["C", "2i", 0.3503, 0.4782, 0.842], ["H", "2i", 0.0066, 0.3842, 0.4021], ["H", "2i", 0.0768, 0.2179, 0.5307], ["H", "2i", 0.1293, 0.3801, 0.1497], ["H", "2i", 0.1816, 0.8797, 0.7387], ["H", "2i", 0.207, 0.9556, 0.471], ["H", "2i", 0.2698, 0.7654, 0.2934], ["H", "2i", 0.3234, 0.0543, 0.677], ["H", "2i", 0.3409, 0.5868, 0.7604], ["H", "2i", 0.3226, 0.5197, 0.9432], ["H", "2i", 0.4344, 0.8654, 0.7605], ["H", "2i", 0.4944, 0.4148, 0.8336], ["H", "2i", 0.4435, 0.6396, 0.4987], ["O", "2i", 0.28, 0.8894, 0.012], ["O", "2i", 0.2807, 0.5331, 0.4601], ["O", "2i", 0.4548, 0.2885, 0.4774], ["S", "2i", 0.1662, 0.3428, 0.8119]], "relaxed_in": "r²SCAN+rVV10", "starting_structure": "a measured one from the Crystallography Open Database"}, "values": {"mean_charges_e": {"C": 0.19, "H": 0.11, "O": -1.22, "S": 0.09}, "charges_of_unlike_sites_e": {"C1": 0.01, "C2": -0.04, "C3": -0.02, "C4": 0.0, "C5": -0.03, "C6": -0.12, "C7": 0.44, "C8": 0.0, "C9": 0.45, "C10": 1.66, "C11": 0.0, "C12": -0.13, "H1": 0.07, "H2": 0.07, "H3": 0.07, "H4": 0.05, "H5": 0.05, "H6": 0.1, "H7": 0.06, "H8": 0.05, "H9": 0.06, "H10": 0.06, "H11": 0.05, "H12": 0.65, "O1": -1.15, "O2": -1.27, "O3": -1.24}, "mean_basin_volumes_Å3": {"C": 9.6, "H": 6.1, "O": 16.4, "S": 27.2}}, "ground_state": {"method": "r²SCAN+rVV10", "program": "our DFT code", "energy_above_hull_meV_per_atom": 165, "magnetic_order": "none"}, "notes_on_the_results": {"notes": ["The remaining notes are on the crystal's structure and ground state.", "Its volume ends 5% smaller than in the measured structure from which it began. The calculation leaves out thermal and zero-point expansion."]}, "run_times": {"this_property": ["Our DFT code, r²SCAN+rVV10 single point with Bader charges (56 atoms, 90 k-points): 27 s on 16 vCPUs (AMD EPYC)."]}}